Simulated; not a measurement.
{"material": "amorphous As₂₀Ge₁₆Te₃₅Se₂₉", "family": "selector and phase-change alloys", "design": {"base": "Te", "second": "Se", "second_percent": 29, "third": "Ge", "third_percent": 16, "fourth": "As", "fourth_percent": 20}, "nominal_atomic_percent": {"As": 20.0, "Ge": 16.0, "Se": 29.0, "Te": 35.0}, "method": "One cell of this glass, which learned potentials quenched from the melt and DFT then relaxed. One cell's values scatter about the glass's. The melts were cooled under a load, which was chosen to bring six trial glasses near their measured densities. So fast a quench leaves more disorder than a real glass has, and the composition may really crystallise or unmix. VASP then calculated the cells in r²SCAN+rVV10 at one k-point, without spin. A cell counts as relaxed if no force is over 0.15 eV/Å. A learned potential proposes how the ions follow a strain or a field, and directions in which it slides are pinned. That can leave one cell's modulus a fifth too high. The moduli are Voigt's averages, an upper bound. Neighbours are counted within 0.4 Å of the sum of their covalent radii but not across four-membered rings, and their means are over the atoms. The mean bond length averages each kind of bond's median. The formation energy is from the elements' crystals and molecules, whose runs had their own cutoff and k-meshes, with no correction. The electrons' responses are plain r²SCAN's. The spectrum is of independent electrons on a finer mesh, with the empty bands raised by HSE06's shift. Tauc's line is fitted where α is 100,000 to 400,000 per cm. The index is at 1550 nm, from that spectrum alone. The index leaves out the defects' absorption, below the Tauc gap or under 0.25 eV in r²SCAN. A nearly gapless cell's index can be a fifth from the others'.", "check_against_measurements": {"summary": "Against measurements on chalcogenide films and glasses, this method's mean error, and its root-mean-square error in a change, were: density 3% low and 4% (32 cases, and 1 with no value); Young's modulus 14% low and 20% (32 cases); index 7% high and 11% (18 cases); dielectric constant κ 4% high and 24% (8 cases, and 2 with no value); Tauc gap 22% low and 29% (27 cases). Over amorphous materials of all sorts, they were 1% high and 2% for 50 bond lengths, and 1% high and 13% for 53 coordination numbers. Between like materials the Tauc gap did no better than predicting no change. There were too few cases to judge dielectric constant κ. No formation energy or thermal conductivity was compared.", "properties": {"density": {"bar": "met", "least_change_taken_as_resolved": "10%"}, "Young's modulus": {"bar": "missed, with an error in a change of 20%, against a bar of 13% and 44% for predicting no change", "least_change_taken_as_resolved": "22%"}, "refractive index": {"bar": "missed, with an error in a change of 11%, against a bar of 3.5% and 22% for predicting no change", "least_change_taken_as_resolved": "13%"}, "mean bond length": {"bar": "missed, with an error in a change of 2.7% among films, against a bar of 2% and 22% for predicting no change", "least_change_taken_as_resolved": "4%"}, "mean coordination number": {"bar": "missed, with an error in a change of 13% (15% among films), against a bar of 10% and 69% for predicting no change", "least_change_taken_as_resolved": "17%"}}, "failed": {"Tauc gap, between like materials": "an error in a change of 29%, against a bar of 9% and 24% for predicting no change"}}, "atoms_in_the_cell": {"As": 20, "Ge": 16, "Se": 29, "Te": 35}, "density_g_per_cm3": 4.879, "youngs_modulus_gpa": 15.682, "mean_coordination": 2.52, "mean_bond_length_angstrom": 2.531, "formation_energy_ev_per_atom": -0.013, "static_dielectric_constant": 15.135, "refractive_index": 3.417, "tauc_gap_ev": 0.943, "bulk_modulus_gpa": 13.585, "shear_modulus_gpa": 5.997, "electronic_dielectric_constant": 10.323, "hse06_gap_between_levels_at_gamma_ev": 0.958, "failures": [], "structure_from_the_learned_potential": {"cubic_cell_side_angstrom": 14.679, "positions_angstrom": {"As": [[6.262, 7.85, 1.143], [3.146, 11.468, 8.908], [0.178, 9.222, 12.233], [3.489, 6.822, 2.739], [8.132, 13.102, 2.297], [0.057, 0.461, 6.987], [12.675, 12.693, 0.107], [11.03, 11.176, 5.452], [9.111, 1.076, 14.531], [9.134, 8.208, 7.336], [12.46, 12.347, 7.099], [2.973, 3.205, 14.546], [7.969, 13.514, 14.44], [12.355, 3.811, 7.758], [3.053, 11.269, 5.247], [1.987, 13.4, 4.518], [4.51, 6.215, 0.577], [3.554, 7.852, 13.681], [0.903, 11.599, 12.393], [7.481, 4.209, 8.787]], "Ge": [[6.11, 10.371, 8.014], [9.538, 7.862, 14.347], [12.663, 0.314, 1.025], [7.384, 10.542, 4.537], [9.593, 11.123, 1.842], [11.839, 4.297, 3.526], [5.614, 0.497, 12.258], [4.06, 12.266, 11.076], [9.042, 4.373, 5.613], [0.792, 6.126, 14.107], [7.362, 6.308, 12.058], [12.419, 2.545, 9.886], [12.359, 5.853, 0.884], [3.09, 1.433, 2.528], [12.489, 0.084, 9.654], [10.936, 1.089, 12.77]], "Se": [[4.012, 14.08, 3.355], [10.699, 5.897, 4.919], [14.021, 1.349, 2.734], [9.678, 7.003, 12.124], [10.182, 2.902, 7.163], [3.533, 14.577, 11.293], [8.147, 6.348, 0.933], [5.764, 7.249, 3.508], [6.283, 5.965, 9.942], [1.437, 4.565, 1.131], [13.274, 5.583, 13.383], [10.423, 2.819, 11.162], [11.502, 8.04, 1.001], [13.646, 13.591, 5.407], [6.208, 11.635, 2.764], [7.099, 5.265, 6.649], [14.658, 13.959, 9.098], [10.798, 4.145, 1.359], [10.409, 0.607, 1.804], [5.724, 14.365, 14.512], [4.751, 2.897, 1.56], [4.22, 9.33, 9.111], [2.362, 14.478, 6.651], [9.72, 6.423, 8.878], [5.955, 9.236, 5.918], [6.417, 11.818, 11.457], [3.188, 11.079, 12.948], [13.672, 5.712, 2.886], [1.956, 1.055, 0.467]], "Te": [[8.263, 3.325, 3.371], [5.592, 2.31, 8.611], [0.439, 8.957, 3.624], [0.865, 10.196, 6.213], [2.78, 10.186, 2.832], [7.094, 4.273, 13.68], [7.224, 0.933, 6.855], [12.365, 9.764, 12.72], [0.731, 8.483, 0.514], [9.103, 9.036, 3.353], [8.689, 12.266, 5.994], [5.162, 12.792, 7.788], [12.216, 6.154, 9.046], [10.8, 14.259, 7.75], [12.118, 11.487, 2.351], [1.547, 3.213, 8.668], [12.321, 1.891, 4.571], [11.902, 9.899, 9.882], [8.304, 9.767, 9.303], [5.301, 3.035, 11.877], [1.891, 2.94, 4.335], [4.138, 4.612, 4.182], [5.974, 8.417, 12.638], [13.141, 1.949, 13.806], [14.618, 9.399, 9.528], [11.62, 9.003, 6.844], [0.976, 5.406, 6.998], [0.022, 3.422, 10.922], [3.492, 6.26, 6.496], [7.538, 14.047, 10.925], [0.556, 12.259, 0.235], [8.907, 10.371, 14.102], [11.531, 13.468, 11.665], [2.391, 6.093, 12.061], [6.42, 1.452, 4.294]]}}, "structure_relaxed_by_dft": {"cubic_cell_side_angstrom": 14.743, "positions_angstrom": {"As": [[6.33, 7.924, 1.207], [3.2, 11.456, 8.926], [0.067, 9.123, 12.354], [3.547, 7.037, 2.945], [8.135, 13.121, 2.309], [0.094, 0.35, 6.948], [12.648, 12.751, 0.096], [11.026, 11.182, 5.361], [9.132, 1.042, 14.589], [9.244, 8.299, 7.304], [12.547, 12.355, 6.995], [3.053, 3.396, 14.67], [7.975, 13.544, 14.498], [12.351, 3.739, 7.728], [3.448, 11.317, 4.992], [2.146, 13.375, 4.435], [4.488, 6.358, 0.742], [3.538, 7.984, 13.88], [0.801, 11.517, 12.264], [7.481, 4.31, 8.935]], "Ge": [[6.243, 10.418, 8.097], [9.577, 7.885, 14.366], [12.662, 0.309, 1.019], [7.375, 10.522, 4.52], [9.631, 11.14, 1.835], [11.876, 4.306, 3.536], [5.6, 0.49, 12.348], [4.054, 12.321, 11.089], [9.098, 4.365, 5.759], [0.779, 6.227, 14.26], [7.285, 6.385, 12.094], [12.472, 2.481, 9.888], [12.405, 5.893, 0.891], [3.134, 1.558, 2.564], [12.556, 0.016, 9.668], [10.957, 1.033, 12.811]], "Se": [[4.09, 14.265, 3.309], [10.806, 5.849, 5.051], [14.047, 1.39, 2.707], [9.617, 7.101, 12.109], [10.104, 2.888, 7.377], [3.533, 14.626, 11.331], [8.168, 6.361, 0.873], [5.874, 7.331, 3.579], [6.182, 6.068, 9.996], [1.475, 4.714, 1.225], [13.367, 5.614, 13.465], [10.419, 2.683, 11.123], [11.559, 8.097, 0.922], [13.673, 13.662, 5.304], [6.208, 11.614, 2.724], [7.1, 5.225, 6.726], [14.664, 13.836, 9.017], [10.805, 4.227, 1.374], [10.403, 0.581, 1.837], [5.73, 14.426, 14.599], [4.793, 3.059, 1.65], [4.402, 9.386, 9.269], [2.412, 14.404, 6.617], [9.765, 6.436, 8.809], [6.026, 9.238, 6.019], [6.411, 11.881, 11.526], [3.1, 11.105, 12.905], [13.686, 5.777, 2.902], [2.048, 1.215, 0.477]], "Te": [[8.352, 3.43, 3.473], [5.775, 2.249, 8.766], [0.505, 9.086, 3.949], [1.45, 10.362, 6.369], [2.735, 10.122, 2.681], [6.99, 4.347, 13.703], [7.312, 0.999, 6.827], [12.336, 9.884, 12.676], [0.603, 8.584, 0.568], [9.148, 9.042, 3.362], [8.69, 12.286, 5.93], [5.211, 12.802, 7.78], [12.246, 6.105, 9.045], [10.841, 14.16, 7.801], [12.176, 11.547, 2.395], [1.453, 3.207, 8.677], [12.356, 1.894, 4.552], [12.109, 10.026, 9.813], [8.518, 9.88, 9.295], [5.178, 3.019, 11.942], [1.903, 2.959, 4.441], [4.123, 4.666, 4.324], [5.924, 8.493, 12.803], [13.066, 2.021, 13.894], [14.658, 8.919, 9.62], [11.729, 9.021, 6.814], [0.885, 5.444, 7.089], [14.704, 3.491, 10.945], [3.417, 6.286, 6.608], [7.538, 14.116, 10.998], [0.467, 12.465, 14.703], [8.9, 10.392, 14.162], [11.719, 13.483, 11.766], [2.429, 6.255, 12.229], [6.541, 1.463, 4.232]]}}, "run_times": ["melt and quench on a learned NEP in LAMMPS, and an anneal on PET-MAD-S 1.6, 6 runs (100 atoms): 865 to 909 s each on 4 vCPUs (AMD EPYC).", "r²SCAN+rVV10 relaxation in VASP, 6 runs (100 atoms): 385 to 2,395 s each on 16 vCPUs (AMD EPYC, Intel Xeon).", "r²SCAN response to a field in VASP, 4 runs (100 atoms): 1,505 to 2,871 s each on 16 vCPUs (AMD EPYC, Intel Xeon).", "r²SCAN+rVV10 force constants in VASP, 4 runs (100 atoms): 593 to 623 s each on 16 vCPUs (AMD EPYC, Intel Xeon).", "r²SCAN+rVV10 elastic constants in VASP, 6 runs (100 atoms): 704 to 1,645 s each on 16 vCPUs (AMD EPYC, Intel Xeon).", "HSE06 levels in VASP, 4 runs (100 atoms): 209 to 255 s each on 16 vCPUs (AMD EPYC, Intel Xeon).", "r²SCAN optical spectrum in VASP, 4 runs (100 atoms): 601 to 1,077 s each on 16 vCPUs (AMD EPYC)."]}